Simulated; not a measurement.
{"formula": "ScNi6As4", "space_group": "P-6m2", "property": "optical response and colour of a metal", "method": {"name": "r²SCAN", "program": "dft", "known_error": "In our tests on 21 metals, its reflectance near 633 nm missed the measured one by 4 percentage points in the median, but by 19 to 28 in copper, TiN and AuAl₂, and in an earlier test by 38 in VN."}, "notes": ["The spectrum is that of independent particles, without local fields or spin–orbit coupling. The free electrons' damping isn't calculated, but taken as 0.1 eV. The transitions between bands are smeared by 0.1 eV, and their lifetimes, which would smooth peaks and dips, are left out.", "A reflectance is a flat surface's at normal incidence, and the colour is that of its mirror reflection in daylight. They and ε are means over polarisations. The film is free-standing and has that mean ε, and the sunlight is AM1.5G. The sphere is far smaller than the wavelength, and a value for a range is a mean over photon energy.", "The lowest plasmon is taken as the first energy at which ε₁ rises through zero with an ε₂ under 2, or under 5 if that zero is sharp. The strongest peak of energy loss can lie far higher. Over 8 eV ε₁ often grazes zero, so the plasmon can be many eV wide, and another zero could have counted. Its energy hasn't been tested against measurement."], "structure": {"cell": {"a": 6.825, "c": 3.627}, "sites": [["Sc", "1a", 0, 0, 0], ["Ni", "3j", 0.5382, 0.4618, 0], ["Ni", "3k", 0.2014, 0.7986, 0.5], ["As", "1c", "1/3", "2/3", 0], ["As", "3k", 0.8167, 0.1833, 0.5]], "relaxed_in": "r²SCAN", "starting_structure": "a calculated one from the Alexandria database"}, "values": {"unscreened_plasma_energy_of_free_electrons_eV": 3.27, "least_unscreened_plasma_energy_over_polarisations_eV": 2.93, "polarisation_of_plasmon_and_onset": "along c", "lowest_plasmon_eV": 19.36, "interband_onset_eV": null, "reflectance_percent": {"450 nm": 47, "550 nm": 46, "633 nm": 46, "650 nm": 47}, "permittivity_at_633_nm": {"ε1": 2.4, "ε2": 15}, "interband_ε2": {"0.5 eV": 82, "0.75 eV": 52, "1 eV": 34, "1.25 eV": 21, "1.5 eV": 17, "2 eV": 15, "3 eV": 13, "5 eV": 10}, "colour_CIELAB": {"L*": 73, "a*": 1, "b*": 0, "C*": 1}, "sunlight_absorbed_by_an_opaque_piece_percent": 46, "daylight_through_a_10_nm_film_percent": 29, "width_of_hyperbolic_range_eV": 0.0, "absorption_of_a_small_sphere_in_water_um2_per_um3": {"400 to 700 nm": 15, "700 to 1350 nm": 6.9}, "mean_interband_ε2_from_800_to_2500_nm": 37}, "ground_state": {"method": "r²SCAN", "program": "dft", "energy_above_hull_meV_per_atom": 53, "magnetic_order": "none"}, "notes_on_the_results": {"notes": ["The free electrons' plasma energy is 3.27 eV (2.9 across c and 3.9 along c). The plasmon is given for light polarised along c, where the crystal conducts best. That polarisation's ε₁ first rises through zero at 1.48 eV, but with an ε₂ of 14 that is too damped to count as a plasmon. The lowest zero that is sharp, or has little loss, is the plasmon at 19.36 eV.", "For light polarised along c, the ε₂ of the transitions between bands is already over 1 at 0.3 eV, the lowest energy that is looked at, so no onset is given. A clear window, in which it stays under 1 just above the plasmon, is looked for only where the plasmon lies under 5 eV.", "At 633 nm, depending on the polarisation, it reflects 45% across c and 48% along c, a contrast of 3 points.", "The absorption of a small sphere of it in water has no strong, clear peak between 0.5 and 5 eV, but rises to 44 μm² per μm³ by 5 eV. The sphere's plasmon needs ε₁ near −3.5 and a small ε₂.", "From 5.06 eV to 5.50 eV, ε₁ is negative for one polarisation and positive for another, and that is the widest of several such stretches. But to count as hyperbolic it has to be larger in size than ε₂ in both, and no such range is 0.05 eV wide. Within that stretch it comes nearest at 5.20 eV, where ε is −0.75 + 8.7i across c and 1.6 + 9.1i along c."]}, "run_times": {"this_property": ["r²SCAN single point with independent-particle optics (11 atoms, 588 k-points, 173 bands, k·p interpolation between the k-points): 2.0 min on 4 vCPUs (AMD EPYC)."]}}